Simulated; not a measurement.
{"formula": "CrTiSbO6", "space_group": "P4_2nm", "property": "electric field gradients and quadrupole couplings", "method": {"name": "r²SCAN+U (U = 1 eV on Cr and 1.4 eV on Ti)", "program": "dft", "known_error": "In our tests on 74 crystals, none a known magnet or with a U, 83 quadrupole couplings lay typically 10% from the measured ones, but small ones can be far off, and in four salts with nearly degenerate d orbitals Fe's Mössbauer splittings were mostly 1.6 to 3 times too large."}, "notes": ["The gradients are for atoms at rest. Vzz is the tensor's principal value of largest size. A coupling is the size of eQVzz/h, for the isotope's tabulated quadrupole moment Q (Stone, IAEA, INDC(NDS)-0833, 2021). A site's number counts its element's sites in the structure's order.", "Spin–orbit coupling is left out, which can move the gradients at and beside Sb. In our tests it moved some heavy elements' by next to nothing, and Bi's in Bi₂Se₃ by over half.", "The gradients are those of the magnetic state, whose order, uneven filling of the orbitals or slight distortion can give a site a gradient or an asymmetry that the structure's symmetry forbids. Where it makes a site's atoms differ, the largest is given. An NQR line leaves out the hyperfine field of that order, which would split it.", "The remaining notes are on the crystal's structure and ground state.", "In our tests on oxides, the gap in r²SCAN with a U missed measured ones by 0.5 eV on average, and was about as often too wide as too narrow.", "r²SCAN+U can choose the wrong magnetic order, or give one to a crystal that really has none."], "caution": "Some of these results are doubtful; see the notes after them.", "structure": {"cell": {"a": 4.607, "c": 9.083}, "sites": [["Cr", "2a", 0, 0, 0], ["Ti", "2a", 0, 0, 0.3299], ["Sb", "2a", 0, 0, 0.6663], ["O", "4c", 0.1941, 0.1941, 0.4986], ["O", "4c", 0.1945, 0.1945, 0.1693], ["O", "4c", 0.1961, 0.1961, 0.8324]], "relaxed_in": "r²SCAN+U (U = 1 eV on Cr and 1.4 eV on Ti)", "starting_structure": "a calculated one from the Materials Project"}, "values": {"sites": {"Cr": {"Vzz_1e21_V_per_m2": 0.92, "asymmetry": 0.43, "isotope": "53Cr", "quadrupole_coupling_size_MHz": 3.34, "highest_NQR_line_MHz": 1.72}, "Ti": {"Vzz_1e21_V_per_m2": -2.12, "asymmetry": 1.0, "isotope": "49Ti", "quadrupole_coupling_size_MHz": 12.7, "highest_NQR_line_MHz": 2.42}, "Sb": {"Vzz_1e21_V_per_m2": -5.23, "asymmetry": 0.32, "Vzz_axis": "along c", "isotope": "121Sb", "quadrupole_coupling_size_MHz": 68.7, "highest_NQR_line_MHz": 20.2}, "O1": {"Vzz_1e21_V_per_m2": -8.06, "asymmetry": 0.93, "isotope": "17O", "quadrupole_coupling_size_MHz": 4.99, "highest_NQR_line_MHz": 1.34}, "O2": {"Vzz_1e21_V_per_m2": 7.88, "asymmetry": 0.88, "isotope": "17O", "quadrupole_coupling_size_MHz": 4.88, "highest_NQR_line_MHz": 1.32}, "O3": {"Vzz_1e21_V_per_m2": -8.66, "asymmetry": 0.76, "isotope": "17O", "quadrupole_coupling_size_MHz": 5.36, "highest_NQR_line_MHz": 1.48}}}, "ground_state": {"method": "r²SCAN+U", "program": "dft", "energy_above_hull_meV_per_atom": 2, "magnetic_order": "antiferromagnetic"}, "notes_on_the_results": {"notes": ["By Löwdin's projections, Sb's p orbital along the axis of Vzz holds 0.58 electrons, and the two across it 0.58 each on average. These counts move charge from anions to cations, so they compare only between sites with like neighbours, and to about 0.03 electron. In our tests an imbalance of under 0.2 electron followed the gradient poorly.", "Where the asymmetry is near 1, Vzz's sign and axis say little."]}, "run_times": {"this_property": ["r²SCAN+U single point with electric field gradients (36 atoms, 100 k-points, spin-polarised): 29 s on 16 vCPUs (AMD EPYC).", "r²SCAN+U single point (36 atoms, 100 k-points, spin-polarised): 38 s on 16 vCPUs (AMD EPYC).", "Together these used 18 vCPU-minutes."]}}